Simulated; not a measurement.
{"formula": "SrPd2Ge", "space_group": "R-3m", "property": "relaxed structure and formation energy", "method": {"name": "r²SCAN", "program": "dft", "known_error": "On alloys and other crystals with few anions or none in our tests, it missed measured formation enthalpies by 0.05 eV per atom and volumes by 1.5% on average. Its competing phases and elements may have used any of our builds. Put on one zero, their energies agreed within 0.13 meV per atom in nine of ten, but about one magnetic run in fifty ended in another state."}, "notes": ["A learned potential took the relaxation's first steps, and DFT finished it. No distortion of lower symmetry was looked for, except any that an order of spins or orbitals brings, so the crystal may be unstable against one.", "The hull is built from a list of measured and predicted phases of these elements, in the same method. Most of those were relaxed by a learned potential and then loosely by DFT, which in a few left the potential's cell as it was.", "In our tests the cohesive energies of 22 transition metals missed by 0.4 eV per atom on average, and a compound carries its elements' errors in proportion.", "The states at the Fermi level are averaged over about 0.1 eV.", "The formation energy is relative to fcc Sr (ferromagnetic in r²SCAN, unlike the real metal; the moments lower that metal by about 8 meV per Sr atom), fcc Pd (ferromagnetic in r²SCAN, unlike the real metal; the moments lower that metal by about 10 meV per Pd atom) and diamond Ge."], "structure": {"cell": {"a": 4.374, "c": 15.834}, "sites": [["Sr", "3a", 0, 0, 0], ["Pd", "6c", 0, 0, 0.1981], ["Ge", "3b", 0, 0, 0.5]], "relaxed_in": "r²SCAN", "before_relaxation": {"source": "a calculated one from the Alexandria database", "space_group": "R-3m", "cell": {"a": 4.407, "c": 15.938}, "sites": [["Sr", "3a", 0, 0, 0], ["Pd", "6c", 0, 0, 0.1991], ["Ge", "3b", 0, 0, 0.5]]}}, "values": {"formation_energy_eV_per_atom": -0.688, "energy_above_hull_meV_per_atom": 45, "cohesive_energy_eV_per_atom": 4.16, "band_gap_eV": 0.0, "states_at_fermi_level_per_eV_per_atom": 0.5, "unenhanced_sommerfeld_coefficient_mJ_per_K2_per_mol_of_atoms": 1.17, "density_g_per_cm3": 7.09, "volume_Å3_per_atom": 21.86, "magnetic_order": "none", "dimensions_of_bonding": 3, "is_polar": false, "nearest_neighbours_Å": {"Pd–Ge": 2.57, "Sr–Pd": 3.14}, "neighbours": {"Sr": "8 Pd (2 at 3.14 and 6 at 3.31 Å) and 6 Ge at 3.65 Å", "Pd": "3 Ge at 2.57 Å, 3 Pd at 2.71 Å and 4 Sr (1 at 3.14 and 3 at 3.31 Å)", "Ge": "6 Pd at 2.57 Å and 6 Sr at 3.65 Å [distorted icosahedron]"}, "lowest_mixture_of_other_formulas": [{"formula": "SrPd3Ge", "space_group": "I4_1md", "share_of_atoms": 0.625, "formation_energy_eV_per_atom": -0.696, "structure_is_by_analogy": true}, {"formula": "SrPdGe", "space_group": "P2_1/c", "share_of_atoms": 0.375, "formation_energy_eV_per_atom": -0.797, "structure_is_from": "Alexandria"}], "energy_above_that_mixture_meV_per_atom": 45}, "notes_on_the_results": {"notes": ["Another structure of this formula, one from Alexandria in space group Pnma, lies 40 meV per atom below the crystal. That structure has a formation energy of −0.728 eV per atom and 19.9 Å³ per atom, and is listed with 16 atoms in its primitive cell. On its own mesh of k-points, that structure's gap is zero in r²SCAN.", "No lower state came from starting with parallel spins."]}, "run_times": {"relaxation_and_ground_state": ["The learned potential PET-MAD, first guess at the structure, which DFT may not use (4 atoms): 10 s on 4 vCPUs (Intel Xeon).", "r²SCAN single point, 4 runs (4 atoms): from 6 s (432 k-points, light settings) to 14 s (108 k-points, spin-polarised) on 4 vCPUs (Intel Xeon), summing to 40 s.", "r²SCAN relaxation (4 atoms, 500 k-points, 6 steps): 15 s on 4 vCPUs (Intel Xeon).", "r²SCAN relaxation (4 atoms, 2,560 k-points, 6 steps): 8 s on 16 vCPUs (AMD EPYC).", "r²SCAN single point with band energies (4 atoms, 675 k-points, bands at 264 k-points): 16 s on 4 vCPUs (Intel Xeon).", "Together these used 7.5 vCPU-minutes."]}}